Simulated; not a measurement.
{"formula": "Ca3Cu", "space_group": "Pnma", "property": "Bader charges", "method": {"name": "r²SCAN, with Bader's analysis of the density", "program": "our DFT code", "known_error": "In our tests on over 100 crystals, our DFT code's and VASP's mean charges of an element differed by 0.01 e in the median, and by about 0.3 e at most, in perchlorates, where our DFT code's match a calculation with all the electrons."}, "notes": ["Sites are numbered by element in the order of the structure's list, and are given only where an element's atoms differ by 0.05 e or more.", "A Bader charge is not an oxidation state: in a salt it's usually smaller, and in an alloy it also counts how the atoms share the space.", "Our own script averages the atoms' charges, and gives any maximum of the density on a bond between two like atoms of a non-metal or metalloid to those atoms.", "Electrons between the atoms, as in an electride, count as an atom's unless the density has a maximum there."], "structure": {"cell": {"a": 7.634, "b": 10.069, "c": 6.785}, "sites": [["Ca", "4c", 0.04, 0.25, 0.1496], ["Ca", "8d", 0.174, 0.0676, 0.6677], ["Cu", "4c", 0.3794, 0.25, 0.9496]], "relaxed_in": "r²SCAN", "starting_structure": "a calculated one from the Alexandria database"}, "values": {"mean_charges_e": {"Ca": 1.02, "Cu": -3.07}, "charges_of_unlike_sites_e": {"Ca1": 1.06, "Ca2": 1.0}, "mean_basin_volumes_Å3": {"Ca": 22.7, "Cu": 62.1}}, "ground_state": {"method": "r²SCAN", "program": "our DFT code", "energy_above_hull_meV_per_atom": 28, "magnetic_order": "none"}, "run_times": {"this_property": ["Our DFT code, r²SCAN single point with Bader charges (16 atoms, 180 k-points): 22 s on 16 vCPUs (AMD EPYC)."]}}